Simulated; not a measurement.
{"material": "Two layers of WSe₂, parallel, in a vertical field", "series": ["Two layers of WSe₂, parallel: the vertical field changes"], "method": "Plane-wave PAW DFT in VASP, for free-standing layers, in r²SCAN+rVV10, rev-vdW-DF2 and LDA at 380 eV and 12×12 k-points. Each method's structures were relaxed with no field or carriers, and their atoms are held, so only the electrons respond. A uniform field is applied across the layers, with a dipole correction. The stated field is the one in the vacuum, which is D/ε₀, and is positive upward. HSE06 gives single points on the r²SCAN+rVV10 structures, at 350 eV and 9×9 k-points. Levels are generalised Kohn–Sham ones, on the mesh and the lines of symmetry, or for HSE06 on its mesh and at the main method's edges and valleys. There is no spin or spin–orbit coupling. Each layer's type of structure is assumed, and it may never have been made in that form. The FFT grids are set by hand, so that compared runs share them, and VASP warns wherever one is under its accurate size.", "definitions": "A stacking's letters are its planes' sites from the bottom, with capitals for the anions and a space between layers. Two layers are parallel if the sites run the same way from the first plane of each to its second. In the eclipsed stacking the facing anions lie over each other, and the hollow ones are a third and two thirds of the cell's long diagonal from it. The bridge lies midway between the hollows. The second hollow is the first's mirror image, and so has these gaps and energies, and the opposite steps, at the opposite fields. The potential's step is the electrostatic potential in the vacuum above less that below, and so is positive where the dipole points up. Here the applied field's own drop is taken out, so the step has the layers' own dipole and the induced one. The screened thickness is the step's slope against the field, which for a uniform slab is its thickness times 1 − 1/ε. A gap is null where it wasn't calculated, or where the vacuum's own levels come near the conduction edge. Each list runs over the stated points.", "known_errors": ["The response to a field wasn't checked against measurements. With no field, r²SCAN+rVV10's steps are 10% off measured ones in bilayers and 20% in thicker stacks, for BN and dichalcogenides. It puts MoS₂'s above those of WS₂, MoSe₂ and WSe₂, where the one study of all four puts it lowest.", "With the atoms held, the lattice's own response is missing.", "Band edges and gaps weren't checked against measurements. These methods' gaps, HSE06's included, are usually under a free layer's quasiparticle gap."], "fields_V_per_nm": [-2, -1, -0.4, 0, 0.4, 1, 2], "first hollow (AbA BcB)": {"potential's_step_mV": {"r²SCAN+rVV10": [-2262.3, -1155.0, -490.8, -47.8, 394.9, 1059.3, 2166.6], "LDA": [-2311.9, -1189.2, -515.8, -66.7, 382.4, 1055.7, 2178.4], "HSE06": [-2244.0, null, null, -44.7, null, null, 2154.4]}, "screened_thickness_A": {"r²SCAN+rVV10": 11.07, "LDA": 11.23, "HSE06": 11.0}, "gap_eV": {"r²SCAN+rVV10": [1.477, 1.539, 1.555, 1.548, 1.525, 1.487, 1.419], "LDA": [1.3, 1.304, 1.301, 1.298, 1.293, 1.283, 1.259], "HSE06": [1.848, null, null, 1.929, null, null, 1.756]}}, "energies_meV_per_cell": {"the bridge over the first hollow (AbA BcB)": {"r²SCAN+rVV10": [14.84, 14.6, 14.46, 14.36, 14.26, 14.1, 13.84], "LDA": [19.24, 18.93, 18.73, 18.6, 18.46, 18.25, 17.89]}}, "r²SCAN+rVV10_structure_of_the_first_hollow": {"cell_A": [[2.8606, -1.6516, 0.0], [2.8606, 1.6516, 0.0], [0.0, 0.0, 24.0]], "fractional_positions": {"Se": "0.0000 0.0000 0.2927; 0.0000 0.0000 0.4317; 0.3333 0.3333 0.5683; 0.3333 0.3333 0.7073", "W": "0.3333 0.3333 0.3622; 0.6667 0.6667 0.6378"}}, "run_times": ["r²SCAN+rVV10 relaxation in VASP, 2 runs (3 atoms): 64 to 112 s each on 8 vCPUs (AMD EPYC).", "r²SCAN+rVV10 relaxation in VASP (6 atoms): 133 s on 16 vCPUs (Intel Xeon).", "r²SCAN+rVV10 relaxation in VASP (6 atoms): 137 s on 32 vCPUs (AMD EPYC).", "r²SCAN+rVV10 single point and bands in a field in VASP, 6 runs (6 atoms): 129 to 170 s each on 16 vCPUs (AMD EPYC, Intel Xeon).", "r²SCAN+rVV10 single point and bands in VASP, 2 runs (6 atoms): 61 to 69 s each on 32 vCPUs (AMD EPYC).", "r²SCAN+rVV10 single point and bands in a field in VASP, 6 runs (6 atoms): 85 to 200 s each on 32 vCPUs (AMD EPYC, Intel Xeon).", "rev-vdW-DF2 relaxation in VASP, 2 runs (3 to 6 atoms): 74 to 115 s each on 8 vCPUs (AMD EPYC).", "rev-vdW-DF2 relaxation in VASP (6 atoms): 107 s on 16 vCPUs (AMD EPYC).", "rev-vdW-DF2 single point and bands in a field in VASP, 6 runs (6 atoms): 74 to 90 s each on 8 vCPUs (AMD EPYC).", "rev-vdW-DF2 single point and bands in VASP (6 atoms): 73 s on 8 vCPUs (AMD EPYC).", "rev-vdW-DF2 single point and bands in a field in VASP, 6 runs (6 atoms): 63 to 112 s each on 16 vCPUs (AMD EPYC, Intel Xeon).", "rev-vdW-DF2 single point and bands in VASP (6 atoms): 74 s on 16 vCPUs (AMD EPYC).", "LDA relaxation in VASP, 2 runs (3 to 6 atoms): 29 to 72 s each on 8 vCPUs (AMD EPYC).", "LDA relaxation in VASP (6 atoms): 99 s on 16 vCPUs (AMD EPYC).", "LDA single point and bands in a field in VASP, 6 runs (6 atoms): 67 to 136 s each on 8 vCPUs (AMD EPYC).", "LDA single point and bands in VASP (6 atoms): 66 s on 8 vCPUs (AMD EPYC).", "LDA single point and bands in a field in VASP, 6 runs (6 atoms): 37 to 355 s each on 16 vCPUs (AMD EPYC, Intel Xeon).", "LDA single point and bands in VASP (6 atoms): 68 s on 16 vCPUs (AMD EPYC).", "HSE06-D3(BJ) single point in VASP, 3 runs (6 atoms): 874 to 955 s each on 32 vCPUs (AMD EPYC)."]}